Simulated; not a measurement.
{"formula": "SrLaSbTe", "space_group": "R3m", "property": "point defect", "of": {"defect": "O on Sb's site"}, "method": {"name": "r²SCAN+rVV10 supercell at one k-point, searched from several starting structures in PBEsol, corrected for its size, and set against HSE06's band edges", "program": "VASP 6.6.1, with our DFT code for the band edges and the permittivity, and pydefect 0.10.1 for the correction"}, "notes": ["Charges from +1 to −1 were calculated, in a supercell of 48 atoms whose images lie 12.4 Å apart. There, at one mean-value k-point, away from Γ, VASP relaxed ten defect structures with PBEsol, and then, with r²SCAN+rVV10, the best at each charge that the defect held. A relaxation stops, often at its first step in the second functional, once it is predicted to gain under 4 meV more in the first or 8 meV in the second, and that gain is counted. One that runs out of steps may have up to 50 meV left. The size correction (after Kumagai and Oba) uses a static permittivity of 14.7 to 19.0 by axis.", "Only the nearest neighbours are listed, so longer bonds may be left out.", "The remaining notes are on the crystal's structure and ground state.", "Without spin–orbit coupling, a narrow gap in r²SCAN+rVV10 of a compound of Sb, Te, Hg or Tl can be too wide as well as too narrow.", "With spin–orbit coupling a gap in r²SCAN+rVV10 is usually too narrow, so it needn't be nearer the real one than the gap without."], "caution": "Some of these results are doubtful; see the notes after them.", "values": {"host_band_gap_eV": 0.91, "stable_charges": [1, 0], "transition_levels": [{"charges": "+1/0", "above_valence_band_eV": 0.9, "below_conduction_band_eV": 0.01, "kind": "shallow donor"}], "formation_energy_with_fermi_level_at_valence_band_top_eV": {"+1": 0.32, "0": 1.22}, "formation_energy_with_fermi_level_in_mid_gap_eV": 0.77, "growth_for_these_energies": {"favours_the_defect": "most", "chemical_potentials_from_elements_at_0_K_eV": {"O": -6.03, "Sb": -2.53}, "in_equilibrium_with": ["the phases into which the crystal would decompose, in its place", "solid LaSb from the Materials Project", "solid SrTe from the Materials Project", "solid La₉Sb₅O₅ from the Materials Project", "solid Sr₃LaSb₃ (structure by analogy)", "solid La₆Sb₅Te from Alexandria"]}}, "structure": {"cell": {"a": 4.674, "c": 22.954}, "sites": [["Sr", "3a", 0, 0, 0], ["La", "3a", 0, 0, 0.4928], ["Sb", "3a", 0, 0, 0.7514], ["Te", "3a", 0, 0, 0.2448]], "relaxed_in": "r²SCAN+rVV10", "starting_structure": "a calculated one from the Alexandria database"}, "ground_state": {"method": "r²SCAN+rVV10", "program": "our DFT code", "energy_above_hull_meV_per_atom": 66, "magnetic_order": "none"}, "notes_on_the_results": {"notes": ["Aligned by the mean electrostatic potential, HSE06's valence-band top lies 0.13 eV below r²SCAN+rVV10's, and its conduction-band bottom 0.06 eV above r²SCAN+rVV10's, whose gap is 0.73 eV with the supercell's settings. These values leave out spin–orbit coupling, which narrows the ground state's gap by 0.20 eV. Unless it is said below, a deep level stays put while those edges move, so its depth changes by that edge's shift.", "The level (+1/0) is shallow: no deeper state of its electron was found by a search that began in PBEsol, and a hydrogen-like model with a calculated band mass of 0.32 free-electron masses binds it by roughly 0.014 eV.", "At a charge of +1, it has 3 La at 2.38 Å, where Sb had 3 La at 3.20 Å and 3 Sr at 3.33 Å (of which 3 Sr are now 4.37 Å away), and lies 1.2 Å off the site.", "These energies put the crystal 66 meV per atom above its competing phases of other formulas, so it is taken as level with them, which narrows the chemical potentials' range or fixes them.", "Much of the conduction-band bottom lies on La, whose 4f levels r²SCAN+rVV10 misplaces, so the defect's levels are less sure than usual. At a charge of −1 the extra electrons spread widely from each of the search's usual starting structures that settled in PBEsol, whose conduction band lies too low. So four distorted starting structures were relaxed again at a k-point where that band lies 0.23 eV higher. None gave a settled structure with those electrons localised in the gap. A DX centre isn't ruled out.", "O₂ is taken as no richer than at 1000 K and 1 bar, and all else is at 0 K. No growth is in equilibrium with so unstable a crystal. Its own atoms' chemical potentials are on average 0.07 eV higher than those that are used, and one element's may be many times that, which would shift the formation energies, but not the levels."], "on_the_method": {"known_error": "Twenty donors' levels were 0.15 eV from measured ones on average, but the seven deeper than 0.1 eV were 0.4 off and the worst 1.4; formation energies were 0.5 eV off for Schottky and Frenkel pairs, nearly all in halides, and a like calculation of neutral oxygen vacancies was 0.8 eV off."}}, "run_times": {"this_property": ["Our DFT code, r²SCAN single point, 2 runs (4 atoms): 5 s (64 k-points) and 9 s (256 k-points) on 4 vCPUs (AMD EPYC).", "Our DFT code, r²SCAN single point with band energies, 3 runs (4 atoms): from 6 s (108 k-points, bands at 4 k-points) to 13 s (196 k-points, bands at 98 k-points) on 4 vCPUs (AMD EPYC), summing to 27 s.", "Our DFT code, HSE06 single point (4 atoms, 108 k-points): 15 s on 16 vCPUs (AMD EPYC).", "Our DFT code, r²SCAN DFPT Γ-point phonons, permittivity and Born charges with their ground state (4 atoms, 196 k-points, further k-points of its own for the field's response): 38 s on 16 vCPUs (AMD EPYC).", "pydefect, finite-size charge corrections, 9 runs: 2 to 3 s each on 4 vCPUs, summing to 19 s.", "Its runs, timed or not, include those on the perfect crystal, and any on an element, but not those behind its hull of competing phases."]}}